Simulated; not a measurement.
{"formula": "NaLiSe", "space_group": "Pnma", "property": "orbital make-up of the electronic states", "method": {"name": "r²SCAN, with Löwdin's projections of the states", "program": "our DFT code", "known_error": "In our tests on 61 crystals, our DFT code and VASP agreed within 0.05 eV on a centre and 1 point on a share nine times in ten, but another choice of orbitals often changes a share by 10 to 60% of itself, and typically moves a centre by 0.1 eV, or by 0.3 for an early metal's d and 0.7 for a metal's p."}, "notes": ["Our DFT code projects the states on free atoms' orbitals, made orthogonal by Löwdin's method, and our own script averages over energy, so counts and shares are approximate.", "A shell's centre is the mean energy of the middle 80% of its filled states, over all its element's atoms, and its marks are the means around their 10% and 90% points. Its count includes its share of the bonds, so a formally empty shell has one too.", "Energies are from the valence-band top, and states are counted down to −17 eV. A shell may have gaps between its marks, so its centre is a mean and needn't be a level. Weight in a distant band can pull a mark far out, and the centre too.", "The shares of the highest filled and the lowest empty state are means over any states that are degenerate with them. Those within 0.3 eV can differ, since a flatter band nearby can outweigh that state.", "These states are calculated without spin–orbit coupling, which would split Se 4p.", "The remaining notes are on the crystal's structure and ground state.", "The gap in r²SCAN is typically 20 to 30% too narrow, by our tests."], "caution": "Some of these results are doubtful; see the notes after them.", "values": {"filled_shells": {"Se 4p": {"electrons_per_atom": 5.4, "centre_eV": -1.26, "lower_mark_eV": -2.4, "upper_mark_eV": -0.4}}, "shares_within_0.3_eV_of_the_valence_band_top_percent": {"Se 4p": 98, "the rest": 2}, "shares_within_0.3_eV_of_the_conduction_band_bottom_percent": {"Se 4p": 5, "the rest": 95}, "shares_of_the_highest_filled_state_percent": {"Se 4p": 99, "the rest": 1}, "shares_of_the_lowest_empty_state_percent": {"the rest": 100}}, "structure": {"cell": {"a": 7.143, "b": 4.241, "c": 7.718}, "sites": [["Na", "4c", 0.0149, 0.25, 0.1833], ["Li", "4c", 0.1428, 0.25, 0.5715], ["Se", "4c", 0.2777, 0.25, 0.8926]], "relaxed_in": "r²SCAN", "starting_structure": "a calculated one from the Materials Project"}, "ground_state": {"method": "r²SCAN", "program": "our DFT code", "energy_above_hull_meV_per_atom": 0, "magnetic_order": "none"}, "notes_on_the_results": {"notes": ["The rest of the states lies in shells that aren't named, such as most elements' outer s, or in no orbital, as between the atoms. At the conduction-band bottom it is so large that the named shells are a poor description. Most metals' empty p shells aren't projected on, so their neighbours' counts and shares take in part of that weight."]}, "run_times": {"this_property": ["Our DFT code, r²SCAN single point with density of states (12 atoms, 96 k-points, 728-point k-mesh for the density of states): 17 s on 16 vCPUs (AMD EPYC)."]}}